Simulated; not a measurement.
{"formula": "Ca5TeSe4", "space_group": "I4/m", "property": "infrared spectrum", "method": {"name": "r²SCAN+rVV10, from the harmonic vibrations at Γ and the Born charges, with the response to a field in r²SCAN", "program": "dft", "known_error": "In our tests of r²SCAN on 200 measured infrared and Raman lines of 41 crystals, half of the frequencies were within 1.6% and nine in ten within 7%, soft ones worst, but no intensity was compared with a measurement."}, "notes": ["By symmetry, the optical modes are 4Ag + 4Bg + 2Eg, seen in Raman spectra alone; 3Au + 5Eu, seen in infrared spectra alone; and 2Bu, seen in neither.", "Only a few kinds of bond are examined in naming a mode's motion, so it may also stretch others.", "The lines are at their harmonic, transverse frequencies. Stability away from Γ wasn't calculated. Intensities are areas, averaged over directions and for a mole of the formula as it's written. A relative one has the largest as 100, and is null where symmetry forbids the line. Brackets give the direction of the field that is absorbed. Only the main shares of the kinetic energy are given.", "The values leave out spin–orbit coupling.", "The remaining notes are on the crystal's structure and ground state.", "The gap in r²SCAN+rVV10 is typically 20 to 30% too narrow, by our tests.", "With spin–orbit coupling a gap in r²SCAN+rVV10 is usually too narrow, so it needn't be nearer the real one than the gap without."], "caution": "Some of these results are doubtful; see the notes after them.", "structure": {"cell": {"a": 9.48, "c": 6.014}, "sites": [["Ca", "2a", 0, 0, 0], ["Ca", "8h", 0.1897, 0.3952, 0], ["Te", "2b", 0, 0, 0.5], ["Se", "8h", 0.1026, 0.6991, 0]], "relaxed_in": "r²SCAN+rVV10", "starting_structure": "a calculated one from the Alexandria database"}, "values": {"infrared_active_lines": 8, "strongest_line_cm-1": 180, "its_intensity_km_per_mol": 965, "total_intensity_km_per_mol": 2941, "highest_polar_longitudinal_frequency_cm-1": 270, "lines": [{"frequency_cm-1": 79, "symmetry": "Au (∥ c)", "relative_intensity": 0, "raman_active": false, "kinetic_energy": "Te 60%, Ca 25%, Se 15%"}, {"frequency_cm-1": 101, "symmetry": "Eg", "relative_intensity": null, "raman_active": true, "kinetic_energy": "Se 72%, Ca 28%"}, {"frequency_cm-1": 103, "symmetry": "Bu", "relative_intensity": null, "raman_active": false, "kinetic_energy": "Se 74%, Ca 26%"}, {"frequency_cm-1": 104, "symmetry": "Eu (⊥ c)", "relative_intensity": 2, "raman_active": false, "kinetic_energy": "Te 63%, Ca 19%, Se 18%"}, {"frequency_cm-1": 118, "symmetry": "Bg", "relative_intensity": null, "raman_active": true, "kinetic_energy": "Se 95%"}, {"frequency_cm-1": 123, "symmetry": "Ag", "relative_intensity": null, "raman_active": true, "kinetic_energy": "Se 91%"}, {"frequency_cm-1": 126, "symmetry": "Eu (⊥ c)", "relative_intensity": 1, "raman_active": false, "kinetic_energy": "Se 73%, Ca 22%"}, {"frequency_cm-1": 131, "symmetry": "Ag", "relative_intensity": null, "raman_active": true, "kinetic_energy": "Se 73%, Ca 27%"}, {"frequency_cm-1": 134, "symmetry": "Bg", "relative_intensity": null, "raman_active": true, "kinetic_energy": "Se 75%, Ca 25%"}, {"frequency_cm-1": 159, "symmetry": "Eu (⊥ c)", "relative_intensity": 51, "raman_active": false, "kinetic_energy": "Ca 65%, Se 31%", "motion": "stretches Ca–Se"}, {"frequency_cm-1": 162, "symmetry": "Au (∥ c)", "relative_intensity": 84, "raman_active": false, "kinetic_energy": "Ca 64%, Se 36%", "motion": "stretches Ca–Se"}, {"frequency_cm-1": 170, "symmetry": "Eg", "relative_intensity": null, "raman_active": true, "kinetic_energy": "Ca 72%, Se 28%", "motion": "stretches Ca–Se"}, {"frequency_cm-1": 171, "symmetry": "Ag", "relative_intensity": null, "raman_active": true, "kinetic_energy": "Ca 72%, Se 28%", "motion": "stretches Ca–Se"}, {"frequency_cm-1": 172, "symmetry": "Bu", "relative_intensity": null, "raman_active": false, "kinetic_energy": "Ca 74%, Se 26%", "motion": "stretches Ca–Se"}, {"frequency_cm-1": 180, "symmetry": "Eu (⊥ c)", "relative_intensity": 100, "raman_active": false, "kinetic_energy": "Ca 75%, Se 23%", "motion": "stretches Ca–Se"}, {"frequency_cm-1": 190, "symmetry": "Bg", "relative_intensity": null, "raman_active": true, "kinetic_energy": "Ca 81%, Se 19%", "motion": "stretches Ca–Se"}, {"frequency_cm-1": 203, "symmetry": "Bg", "relative_intensity": null, "raman_active": true, "kinetic_energy": "Ca 89%"}, {"frequency_cm-1": 209, "symmetry": "Eu (⊥ c)", "relative_intensity": 50, "raman_active": false, "kinetic_energy": "Ca 88%"}, {"frequency_cm-1": 214, "symmetry": "Ag", "relative_intensity": null, "raman_active": true, "kinetic_energy": "Ca 92%"}, {"frequency_cm-1": 240, "symmetry": "Au (∥ c)", "relative_intensity": 17, "raman_active": false, "kinetic_energy": "Ca 80%, Te 20%", "motion": "stretches Ca–Te"}]}, "ground_state": {"method": "r²SCAN+rVV10", "program": "dft", "energy_above_hull_meV_per_atom": 20, "magnetic_order": "none"}, "notes_on_the_results": {"notes": ["The second strongest line, at 162 cm⁻¹, is 84% as strong as the strongest, so a small error could make them change places.", "The Born charges, as means over directions and each element's atoms, are 2.34 for Ca, −2.13 for Te and −2.39 for Se."]}, "run_times": {"this_property": ["r²SCAN+rVV10 finite-difference Γ-point phonons with their ground state (10 atoms, 48 k-points): 64 s on 16 vCPUs (Intel Xeon).", "r²SCAN DFPT permittivity and Born charges with their ground state (10 atoms, 48 k-points, further k-points of its own for the field's response): 19 s on 16 vCPUs (AMD EPYC).", "Together these used 22 vCPU-minutes."]}}